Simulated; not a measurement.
{"material": "amorphous SiO₂/largely crystalline HfO₂ with an oxide layer of 50% Be and 50% Zr", "family": "dipole layers between amorphous silica and largely crystalline hafnia", "design": {"dopant": "Zr", "codopant": "Be", "share": 50}, "added_cations_1e14_per_cm2": {"Be": 3.63, "Zr": 3.63}, "method": "Learned potentials made this structure. NEP89 quenched the two films, and PET-MAD relaxed them, and then, with every mass set to 25 u, melted the middle of the stack at 5000 K, held it at 3200 K for 4.5 ps, cooled it to 1400 K in 9 ps and then to 100 K, and relaxed it. r²SCAN at 500 eV (PAW, Γ point, dipole correction) then relaxed it for up to 12 steps, towards 0.12 eV/Å. Atoms tagged 0 stayed where the potentials put them, and those tagged 2 moved as one body. The undoped stacks' and crystalline oxides' values were calculated beforehand in the DFT code, with the same PAW files. A threshold shift is the vacuum step of a blank, which is the same stack with a layer of HfO₂, less this stack's.", "check_against_measurements": "This method missed its check: for six elements, differences between mean shifts were 0.32 V off, where 0.25 was allowed and predicting no change gives 0.44. That supports a large change's direction, and not its size. The other quantities are unchecked. No measured shift was compared for Be. No measured shift was compared for Zr.", "limits": "There is no silicon channel, gate metal or fixed charge, and the layer was put at the interface by hand. The potentials have no explicit long-range electrostatics. PET-MAD's energies favour large dipoles more than r²SCAN's do, so it probably exaggerates differences between layers. The slab's free faces can set its gap. The melt's height is fixed by an assumed volume for each oxide, which the added thickness mostly repeats.", "note": "This is one small glass. Its step scatters from glass to glass by 0.6 to 1.2 V, depending on the layer, so only the mean of many is a prediction. A state's shares are as the DFT code divides it among the atoms, and another division would give other shares.", "zero_of_the_shifts": "The blank only adds HfO₂ to HfO₂, which should shift nothing, yet its vacuum step lies 0.26 ± 0.05 V from that of the stack with no layer, for an unknown cause. So the zero of these shifts is unsure by about that much, and those from the blank were mostly more negative than the measured ones.", "threshold_shift_of_all_cells_V": {"mean": 0.034, "standard_error": 0.067, "cells": 128, "mean_from_the_stack_with_no_layer": 0.299}, "r2SCAN": {"vacuum_step_hafnia_less_silica_eV": -1.641, "slab_gap_eV": 4.523, "highest_filled_state_shares": {"O": 0.95, "Si": 0.0, "Hf": 0.05, "Zr": 0.0, "Be": 0.0}, "lowest_empty_state_shares": {"O": 0.38, "Si": 0.0, "Hf": 0.41, "Zr": 0.21, "Be": 0.01}, "threshold_shift_V": 0.351, "largest_force_left_eV_per_angstrom": 0.1, "dopants": {"Be": {"effective_coordination_number": 3.26, "oxygen_bond_angstrom": 1.597, "share_of_its_oxygens_on_Si": 0.21, "share_of_its_oxygens_on_Hf": 0.79}, "Zr": {"effective_coordination_number": 5.45, "oxygen_bond_angstrom": 2.098, "share_of_its_oxygens_on_Si": 0.21, "share_of_its_oxygens_on_Hf": 0.84}}, "Si_O_Si_bridges": 41, "oxygens_on_one_Si": 14, "O_O_bonds": 0}, "structure_from_the_learned_potentials": {"cell_angstrom": [10.5, 10.5, 29.0], "elements": "O Si O Si O O O Si Si Si Si O O O O O O O Si O O O O O O O O Si Si O O O Si Si Si Si O O O O O Si O Si Si O O Si O O O Si Si Si O O Si O O O O O O O O O O Si Si O O Si O O O Hf Hf O O O O Hf Hf O O Hf O O O Hf Hf O Hf O O O O O O Hf Hf Hf O Hf Hf O O O O O O O O O Hf Hf Hf O O O O Hf Hf O O O Hf O O Hf O Hf Hf O Hf O O O O Hf O O O O O O Zr Zr O Zr Be O O O Be O O Zr O O Be O O Be", "tags": "00011100100010000111001100100010110000110000111000011111110011111011111012211122112222122111112111222211121111111112222122222211112121212212222211111111111111111111", "positions_angstrom": [[5.39, 8.342, 6.113], [2.246, 3.444, 6.197], [2.34, 6.485, 8.181], [3.648, 8.819, 11.223], [9.958, 6.837, 12.476], [9.608, 9.617, 13.343], [1.194, 2.421, 5.479], [0.856, 8.887, 6.695], [8.936, 4.326, 9.802], [4.861, 2.137, 6.811], [2.404, 6.354, 6.552], [0.125, 1.775, 7.804], [9.817, 8.455, 10.288], [1.341, 10.381, 6.258], [5.27, 7.155, 8.429], [6.27, 3.005, 6.823], [5.158, 4.375, 8.672], [3.241, 3.69, 10.34], [2.114, 0.96, 11.231], [4.997, 6.156, 14.324], [3.773, 2.955, 5.904], [7.704, 4.504, 8.707], [9.732, 1.634, 12.876], [6.301, 4.745, 12.453], [3.962, 6.274, 6.183], [1.108, 8.76, 8.293], [2.63, 8.156, 10.19], [6.443, 4.4, 7.676], [5.823, 9.786, 6.727], [7.312, 9.922, 6.138], [8.704, 0.079, 10.94], [1.628, 7.661, 5.957], [3.95, 2.385, 16.222], [6.782, 3.348, 11.77], [0.986, 2.712, 8.784], [5.941, 8.342, 9.284], [6.418, 5.698, 6.684], [5.719, 9.681, 8.355], [3.368, 10.435, 11.181], [0.777, 6.475, 10.134], [4.353, 1.982, 8.363], [0.433, 1.247, 6.301], [5.031, 0.62, 6.253], [8.786, 10.09, 6.69], [9.861, 1.703, 14.509], [5.156, 8.529, 10.682], [3.502, 8.148, 12.692], [1.553, 7.498, 9.195], [9.752, 8.802, 6.428], [9.444, 0.815, 5.839], [1.853, 4.984, 5.862], [2.613, 3.756, 11.879], [9.934, 6.932, 10.86], [0.165, 9.489, 14.688], [0.852, 0.023, 11.664], [2.496, 2.152, 12.268], [9.824, 0.218, 12.115], [5.694, 2.762, 10.681], [0.121, 3.906, 9.432], [8.699, 10.322, 8.306], [7.499, 8.367, 9.635], [8.261, 3.435, 11.004], [3.559, 4.707, 12.744], [8.876, 5.85, 10.352], [1.623, 1.661, 9.85], [2.088, 3.343, 7.796], [1.087, 4.309, 12.138], [8.676, 9.482, 9.721], [4.567, 3.154, 9.55], [6.922, 2.341, 13.064], [8.429, 1.064, 15.077], [5.295, 6.881, 6.827], [1.179, 5.862, 17.947], [7.78, 0.564, 23.517], [7.452, 9.314, 21.703], [2.035, 7.843, 18.203], [7.749, 9.357, 15.004], [0.882, 7.635, 19.836], [10.221, 0.569, 23.466], [4.924, 9.32, 21.507], [9.541, 8.878, 15.684], [0.093, 4.915, 13.73], [1.09, 4.064, 21.992], [2.53, 4.063, 23.518], [4.971, 7.569, 23.465], [8.926, 5.814, 23.092], [6.044, 10.474, 15.529], [7.78, 4.064, 23.521], [2.203, 2.314, 21.704], [9.714, 2.364, 19.446], [4.866, 5.79, 19.413], [0.465, 0.585, 15.051], [4.844, 2.345, 19.37], [7.98, 2.195, 18.152], [2.53, 0.563, 23.518], [4.679, 2.473, 14.8], [8.691, 5.723, 14.266], [0.502, 2.36, 17.836], [7.452, 2.315, 21.705], [3.675, 5.813, 23.093], [3.676, 9.312, 23.092], [6.34, 4.066, 21.993], [8.768, 0.645, 19.942], [10.011, 5.88, 19.32], [1.723, 0.636, 17.979], [2.202, 9.314, 21.704], [3.663, 7.417, 19.335], [6.126, 7.471, 19.927], [3.57, 4.34, 19.206], [0.788, 0.542, 19.803], [5.213, 2.501, 17.33], [5.982, 5.839, 17.744], [7.069, 4.065, 15.817], [6.112, 0.844, 19.701], [4.495, 9.619, 16.681], [1.089, 0.564, 21.993], [8.926, 2.315, 23.094], [10.221, 4.069, 23.462], [10.175, 2.321, 21.508], [8.813, 4.201, 19.501], [7.781, 7.564, 23.518], [1.09, 7.564, 21.99], [8.926, 9.314, 23.093], [2.53, 7.563, 23.516], [10.174, 9.323, 21.506], [10.174, 5.823, 21.507], [9.784, 9.444, 19.44], [2.944, 1.944, 18.897], [8.878, 7.594, 19.589], [1.922, 3.905, 18.184], [2.202, 5.813, 21.704], [2.941, 7.214, 14.336], [6.34, 7.564, 21.992], [3.089, 9.645, 18.244], [6.339, 0.564, 21.992], [0.612, 9.33, 17.836], [7.453, 5.813, 21.706], [10.221, 7.569, 23.463], [6.928, 7.856, 16.154], [3.675, 2.313, 23.094], [4.925, 2.32, 21.51], [4.97, 4.068, 23.465], [4.971, 0.566, 23.464], [4.924, 5.823, 21.508], [3.469, 7.96, 16.191], [10.201, 3.242, 14.805], [6.628, 2.199, 14.986], [6.832, 6.084, 15.102], [2.821, 3.488, 16.454], [7.39, 4.18, 17.966], [7.545, 0.677, 18.902], [8.556, 5.92, 17.732], [1.517, 5.876, 14.576], [3.313, 0.858, 16.411], [4.878, 8.542, 19.599], [5.522, 9.011, 18.215], [8.085, 9.646, 18.186], [7.32, 7.749, 18.218], [6.109, 4.016, 19.736], [7.486, 7.862, 13.7], [4.952, 5.148, 13.06], [1.484, 8.652, 14.502], [0.758, 4.057, 19.879], [8.696, 6.982, 13.364]]}, "structure_after_r2SCAN": {"cell_angstrom": [10.5, 10.5, 29.0], "elements": "O Si O Si O O O Si Si Si Si O O O O O O O Si O O O O O O O O Si Si O O O Si Si Si Si O O O O O Si O Si Si O O Si O O O Si Si Si O O Si O O O O O O O O O O Si Si O O Si O O O Hf Hf O O O O Hf Hf O O Hf O O O Hf Hf O Hf O O O O O O Hf Hf Hf O Hf Hf O O O O O O O O O Hf Hf Hf O O O O Hf Hf O O O Hf O O Hf O Hf Hf O Hf O O O O Hf O O O O O O Zr Zr O Zr Be O O O Be O O Zr O O Be O O Be", "tags": "00011100100010000111001100100010110000110000111000011111110011111011111012211122112222122111112111222211121111111112222122222211112121212212222211111111111111111111", "positions_angstrom": [[5.39, 8.342, 6.113], [2.246, 3.444, 6.197], [2.34, 6.485, 8.181], [3.661, 8.844, 11.19], [10.033, 6.827, 12.433], [9.669, 9.578, 13.253], [1.194, 2.421, 5.479], [0.856, 8.887, 6.695], [8.948, 4.322, 9.783], [4.861, 2.137, 6.811], [2.404, 6.354, 6.552], [0.125, 1.775, 7.804], [9.834, 8.426, 10.237], [1.341, 10.381, 6.258], [5.27, 7.155, 8.429], [6.27, 3.005, 6.823], [5.158, 4.375, 8.672], [3.254, 3.68, 10.32], [2.172, 0.96, 11.2], [4.92, 6.076, 14.169], [3.773, 2.955, 5.904], [7.704, 4.504, 8.707], [9.906, 1.586, 12.835], [6.25, 4.62, 12.434], [3.962, 6.274, 6.183], [1.108, 8.76, 8.293], [2.628, 8.171, 10.183], [6.443, 4.4, 7.676], [5.823, 9.786, 6.727], [7.312, 9.922, 6.138], [8.78, 0.074, 10.911], [1.628, 7.661, 5.957], [3.906, 2.306, 15.655], [6.805, 3.263, 11.718], [0.986, 2.712, 8.784], [5.941, 8.342, 9.284], [6.418, 5.698, 6.684], [5.719, 9.681, 8.355], [3.447, 10.467, 11.119], [0.807, 6.446, 10.121], [4.353, 1.982, 8.363], [0.433, 1.247, 6.301], [5.031, 0.62, 6.253], [8.786, 10.09, 6.69], [9.88, 1.622, 14.469], [5.169, 8.517, 10.686], [3.482, 8.204, 12.665], [1.553, 7.498, 9.195], [9.752, 8.802, 6.428], [9.444, 0.815, 5.839], [1.853, 4.984, 5.862], [2.552, 3.753, 11.818], [9.964, 6.914, 10.83], [0.121, 9.334, 14.665], [0.952, -0.043, 11.602], [2.529, 2.153, 12.247], [9.932, 0.183, 12.052], [5.711, 2.705, 10.626], [0.121, 3.906, 9.432], [8.699, 10.322, 8.306], [7.501, 8.373, 9.637], [8.285, 3.426, 10.975], [3.424, 4.83, 12.646], [8.89, 5.844, 10.341], [1.633, 1.673, 9.846], [2.088, 3.343, 7.796], [1.007, 4.222, 12.044], [8.692, 9.468, 9.703], [4.576, 3.142, 9.534], [7.056, 2.2, 12.92], [8.44, 0.961, 14.915], [5.295, 6.881, 6.827], [1.147, 5.855, 17.431], [7.759, 0.569, 22.984], [7.431, 9.319, 21.17], [2.019, 7.837, 17.668], [7.699, 9.312, 14.616], [0.86, 7.617, 19.321], [10.2, 0.574, 22.933], [4.902, 9.325, 20.974], [9.378, 8.668, 15.464], [0.017, 4.814, 13.642], [1.068, 4.069, 21.459], [2.508, 4.067, 22.985], [4.949, 7.573, 22.932], [8.904, 5.819, 22.559], [6.013, 10.445, 15.116], [7.759, 4.069, 22.988], [2.181, 2.319, 21.171], [9.712, 2.348, 18.936], [4.814, 5.804, 18.878], [0.437, 0.457, 15.115], [4.766, 2.335, 18.835], [7.947, 2.199, 17.665], [2.509, 0.568, 22.985], [4.726, 2.472, 14.292], [8.643, 5.623, 14.061], [0.458, 2.374, 17.315], [7.431, 2.32, 21.172], [3.653, 5.818, 22.56], [3.654, 9.317, 22.559], [6.318, 4.07, 21.46], [8.732, 0.662, 19.477], [10.007, 5.911, 18.8], [1.643, 0.626, 17.318], [2.181, 9.319, 21.171], [3.625, 7.44, 18.862], [6.091, 7.458, 19.418], [3.568, 4.324, 18.59], [0.744, 0.562, 19.229], [5.168, 2.374, 16.789], [5.962, 5.848, 17.22], [7.054, 4.013, 15.504], [6.081, 0.874, 19.201], [4.475, 9.532, 16.221], [1.067, 0.569, 21.46], [8.905, 2.319, 22.561], [10.2, 4.074, 22.929], [10.154, 2.326, 20.975], [8.834, 4.21, 19.036], [7.759, 7.569, 22.984], [1.068, 7.569, 21.457], [8.904, 9.319, 22.56], [2.508, 7.567, 22.983], [10.152, 9.328, 20.973], [10.152, 5.828, 20.974], [9.755, 9.473, 18.937], [2.9, 1.908, 18.305], [8.857, 7.621, 19.095], [1.878, 3.897, 17.62], [2.181, 5.817, 21.17], [2.929, 6.997, 14.12], [6.318, 7.569, 21.459], [3.014, 9.651, 17.679], [6.318, 0.568, 21.458], [0.566, 9.305, 17.334], [7.431, 5.818, 21.173], [10.2, 7.574, 22.93], [6.747, 7.905, 15.756], [3.654, 2.318, 22.561], [4.903, 2.324, 20.976], [4.949, 4.073, 22.932], [4.949, 0.57, 22.931], [4.902, 5.827, 20.975], [3.509, 7.756, 15.923], [10.19, 3.163, 14.777], [6.617, 2.088, 14.831], [6.776, 6.017, 14.872], [2.774, 3.406, 15.897], [7.396, 4.203, 17.566], [7.512, 0.703, 18.432], [8.521, 5.952, 17.243], [1.43, 5.762, 14.485], [3.285, 0.782, 15.817], [4.834, 8.555, 19.166], [5.47, 9.079, 17.808], [8.029, 9.701, 17.716], [7.286, 7.812, 17.763], [6.06, 4.03, 19.228], [7.485, 7.774, 13.366], [4.885, 5.036, 12.97], [1.448, 8.506, 14.527], [0.776, 4.051, 19.349], [8.693, 6.88, 13.186]]}, "run_times": ["melt and quench of 2 cells with the learned potential PET-MAD, 64 runs (164 atoms): 2,131 to 5,766 s each on 4 vCPUs (AMD EPYC, Intel Xeon).", "r²SCAN relaxation, 128 runs (164 atoms): 101 to 643 s each on 16 vCPUs (AMD EPYC, Intel Xeon).", "HSE06 single point, 4 runs (164 atoms): 531 to 794 s each on 16 vCPUs (AMD EPYC, Intel Xeon)."]}